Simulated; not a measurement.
{"formula": "CaAl2Te4", "space_group": "P4/nbm", "property": "self-trapping of a carrier as a small polaron", "of": {"carrier": "electron"}, "method": {"name": "r²SCAN+rVV10 supercell at one k-point, searched from several distortions in PBEsol, with the carrier's self-interaction avoided by taking its energy from an orbital of the distorted, neutral cell and its forces from a run with a twentieth of it", "program": "VASP 6.6.1, with our DFT code for the permittivities", "known_error": "In 34 cases in oxides and halides, of which only three were free holes, it agreed with measurement on whether a carrier traps itself."}, "notes": ["A starting distortion around a single atom was calculated for Al and Ca, and for no other element.", "The values leave out spin–orbit coupling.", "The remaining notes are on the crystal's structure and ground state.", "The gap in r²SCAN+rVV10 is typically 20 to 30% too narrow, by our tests.", "With spin–orbit coupling a gap in r²SCAN+rVV10 is usually too narrow, so it needn't be nearer the real one than the gap without."], "values": {"trapping_energy_eV": 0.0}, "structure": {"origin_choice": 2, "cell": {"a": 8.08, "c": 6.703}, "sites": [["Ca", "2a", 0.25, 0.25, 0], ["Al", "2c", 0.75, 0.25, 0], ["Al", "2d", 0.75, 0.25, 0.5], ["Te", "8m", 0.0725, 0.9275, 0.2474]], "relaxed_in": "r²SCAN+rVV10", "starting_structure": "a calculated one, made by putting other elements into a structure from the Materials Project or the Crystallography Open Database and relaxing it with the learned potential PET-OMat"}, "ground_state": {"method": "r²SCAN+rVV10", "program": "our DFT code", "energy_above_hull_meV_per_atom": 7, "magnetic_order": "none"}, "notes_on_the_results": {"notes": ["The supercell has 56 atoms, and its images lie 13.2 Å apart. In that cell, at one mean-value k-point, away from Γ, VASP relaxed four starting distortions with PBEsol, in which none bound the electron, and then the likeliest of them with r²SCAN+rVV10. In r²SCAN+rVV10, at that k-point, the undistorted cell's lowest empty orbital is 50% on Te and 46% on Al, counting only what lies within spheres about the atoms, which would miss much of it if it is s-like.", "No self-trapped electron was found. From the likeliest starting structure it spread too far to count as localised in both functionals, even when the forces that it exerts on the atoms were artificially increased. So the trapping energy is given as 0. A large polaron, wider than the cell, isn't ruled out."]}, "run_times": {"this_property": ["Our DFT code, r²SCAN single point, 2 runs (14 atoms): 10 s (24 k-points) and 15 s (96 k-points) on 4 vCPUs (AMD EPYC).", "Our DFT code, r²SCAN single point with band energies (14 atoms, 24 k-points, bands at 53 k-points): 12 s on 16 vCPUs (AMD EPYC).", "Our DFT code, r²SCAN single point with band energies (14 atoms, 24 k-points, bands at 28 k-points): 20 s on 4 vCPUs (AMD EPYC).", "Our DFT code, r²SCAN DFPT Γ-point phonons, permittivity and Born charges with their ground state (14 atoms, 36 k-points, further k-points of its own for the field's response): 1.8 min on 16 vCPUs (Intel Xeon).", "pydefect, finite-size charge corrections: 2 s on 4 vCPUs (AMD EPYC)."]}}